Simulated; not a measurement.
{"formula": "LaPdAuSn", "space_group": "P-6m2", "property": "Mössbauer parameters", "of": {"nucleus": "197Au"}, "method": {"name": "r²SCAN", "program": "dft", "known_error": "Those of linear gold(I) were 11 to 38% too small, and those of square-planar gold(III) up to 1.9 mm/s off, most of all where the measured one is near zero."}, "notes": ["Spin–orbit coupling is left out, which can move the gradients at and beside Au and Sn. In our tests it moved some heavy elements' by next to nothing, and Bi's in Bi₂Se₃ by over half.", "The line was fitted to shifts from −1.47 to +2.45 mm/s, so one outside that range may be further off."], "values": {"sites": {"Au": {"isomer_shift_mm_per_s": null, "quadrupole_splitting_mm_per_s": -0.83, "Vzz_1e21_V_per_m2": -7.85, "asymmetry": 0, "Vzz_axis": "along c (along its bonds to Au and La)"}}}, "structure": {"cell": {"a": 4.751, "c": 9.47}, "sites": [["La", "1a", 0, 0, 0], ["La", "1d", "1/3", "2/3", 0.5], ["Pd", "2g", 0, 0, 0.313], ["Au", "2h", "1/3", "2/3", 0.158], ["Sn", "2i", "2/3", "1/3", 0.282]], "relaxed_in": "r²SCAN", "starting_structure": "a calculated one from the Open Quantum Materials Database"}, "ground_state": {"method": "r²SCAN", "program": "dft", "energy_above_hull_meV_per_atom": 57, "magnetic_order": "none"}, "notes_on_the_results": {"notes": ["The parameters are for atoms at rest. Velocities are for the γ ray of 77.3 keV. The splitting has the sign of eQVzz, for the ground level's tabulated quadrupole moment Q of +547 mb (Stone, IAEA, INDC(NDS)-0833, 2021).", "At Au the isomer shift comes out as +4.04 mm/s.", "By Löwdin's projections in the DFT code, Au's d orbitals hold 9.61 electrons, and dxy + dx²−y² − (dxz + dyz)/2 − dz² is −0.01, with z along the axis of Vzz. These counts move charge from anions to cations, so they compare only between sites with like neighbours, and to about 0.03 electron. A positive imbalance makes Vzz more positive, but uneven p orbitals, which aren't counted, often outweigh it.", "The isomer shift is against a source in Pt, from the density at the nucleus by a straight line that is fitted to the measured shifts of 12 sites. It misses those by nearly a fifth of their range, so the shift isn't given as a value."]}, "run_times": {"this_property": ["r²SCAN single point with electric field gradients (8 atoms, 2,601 k-points): 3.1 min on 4 vCPUs (Intel Xeon).", "r²SCAN single point with electric field gradients on a coarser k-mesh as a check (8 atoms, 1,372 k-points): 44 s on 4 vCPUs (Intel Xeon).", "r²SCAN single point (8 atoms, 726 k-points): 57 s on 4 vCPUs (Intel Xeon).", "Together these used 19 vCPU-minutes."]}}